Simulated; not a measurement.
{"formula": "VCoP2", "space_group": "Pmc2_1", "property": "Bader charges", "method": {"name": "r²SCAN, with Bader's analysis of the density", "program": "our DFT code", "known_error": "In our tests on over 100 crystals, our DFT code's and VASP's mean charges of an element differed by 0.01 e in the median, and by about 0.3 e at most, in perchlorates, where our DFT code's match a calculation with all the electrons."}, "notes": ["Sites are numbered by element in the order of the structure's list, and are given only where an element's atoms differ by 0.05 e or more.", "A Bader charge is not an oxidation state: in a salt it's usually smaller, and in an alloy it also counts how the atoms share the space.", "Our own script averages the atoms' charges, and gives any maximum of the density on a bond between two like atoms of a non-metal or metalloid to those atoms.", "Electrons between the atoms, as in an electride, count as an atom's unless the density has a maximum there.", "The remaining notes are on the crystal's structure and ground state.", "r²SCAN puts the magnetic metals Cr, Fe and Co too low in energy beside many of their compounds, so one that has been made can seem unstable, most of all where that element is among its competing phases."], "caution": "The crystal's structure or ground state is in some doubt; see the notes after the results.", "values": {"mean_charges_e": {"V": 1.16, "Co": 0.22, "P": -0.69}, "charges_of_unlike_sites_e": {"P1": -0.54, "P2": -0.84}, "mean_basin_volumes_Å3": {"V": 9.1, "Co": 9.9, "P": 15.2}}, "structure": {"cell": {"a": 3.231, "b": 5.889, "c": 5.191}, "sites": [["V", "2a", 0, 0.0413, 0], ["Co", "2b", 0.5, 0.4461, 0.0048], ["P", "2a", 0, 0.3394, 0.3096], ["P", "2b", 0.5, 0.1952, 0.6898]], "relaxed_in": "r²SCAN", "starting_structure": "a guess, made by putting other elements into another crystal's structure, and relaxing or resizing it with learned potentials"}, "ground_state": {"method": "r²SCAN", "program": "our DFT code", "energy_above_hull_meV_per_atom": 82, "magnetic_order": "antiferromagnetic", "kind_of_order_is_decided_in_this_method": false}, "notes_on_the_results": {"notes": ["The remaining notes are on the crystal's structure and ground state.", "Another structure of this formula, one built by analogy with a form of MnCoP₂, in space group Pmc2_1, which starts out like the crystal and relaxes to a lower minimum, lies 5 meV per atom below the crystal.", "The magnetic order is undecided, since the lowest states are too close to rank with confidence. DFT often gives a metal weak moments that the real one lacks, so this one's may not be real."]}, "run_times": {"this_property": ["Our DFT code, r²SCAN single point with Bader charges (8 atoms, 896 k-points, spin-polarised): 93 s on 16 vCPUs (Intel Xeon)."]}}